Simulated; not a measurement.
{"formula": "CaRuIrP2", "space_group": "P3_221", "property": "relaxed structure and formation energy", "method": {"name": "r²SCAN", "program": "dft", "known_error": "On compounds other than oxides and halides in our tests, it missed measured formation enthalpies by 0.06 eV per atom and volumes by 1.6% on average. Its competing phases and elements may have used any of our builds. Put on one zero, their energies agreed within 0.13 meV per atom in nine of ten, but about one magnetic run in fifty ended in another state."}, "notes": ["A learned potential took the relaxation's first steps, and DFT finished it. No distortion of lower symmetry was looked for, except any that an order of spins or orbitals brings, so the crystal may be unstable against one.", "The values with spin–orbit coupling rest on a further run, with no atom moved. All the others leave it out.", "The hull is built from a list of measured and predicted phases of these elements, in the same method. Most of those were relaxed by a learned potential and then loosely by DFT, which in a few left the potential's cell as it was.", "In our tests the cohesive energies of 22 transition metals missed by 0.4 eV per atom on average, and a compound carries its elements' errors in proportion.", "The states at the Fermi level are averaged over about 0.1 eV.", "Our list of phases has no other structure of this formula, so none was compared."], "structure": {"cell": {"a": 6.608, "c": 6.989}, "sites": [["Ca", "3a", 0.396, 0, "2/3"], ["Ru", "3a", 0.8577, 0, "2/3"], ["Ir", "3b", 0.475, 0, "1/6"], ["P", "6c", 0.1079, 0.7756, 0.0401]], "relaxed_in": "r²SCAN", "before_relaxation": {"source": "a calculated one, made by putting other elements into a structure from the Materials Project or the Crystallography Open Database and relaxing it with the learned potential PET-OMat", "space_group": "P3_221", "cell": {"a": 6.624, "c": 7.033}, "sites": [["Ca", "3a", 0.3988, 0, "2/3"], ["Ru", "3a", 0.8607, 0, "2/3"], ["Ir", "3b", 0.4685, 0, "1/6"], ["P", "6c", 0.1005, 0.769, 0.0388]]}}, "values": {"formation_energy_eV_per_atom": -0.984, "energy_above_hull_meV_per_atom": 43, "cohesive_energy_eV_per_atom": 5.44, "band_gap_eV": 0.0, "states_at_fermi_level_per_eV_per_atom": 0.32, "unenhanced_sommerfeld_coefficient_mJ_per_K2_per_mol_of_atoms": 0.76, "density_g_per_cm3": 7.45, "volume_Å3_per_atom": 17.62, "magnetic_order": "none", "formation_energy_with_spin_orbit_eV_per_atom": -0.975, "band_gap_with_spin_orbit_eV": 0.0, "states_at_fermi_level_with_spin_orbit_per_eV_per_atom": 0.33, "dimensions_of_bonding": 3, "is_polar": false, "nearest_neighbours_Å": {"Ir–P": 2.26, "Ru–P": 2.32, "Ca–P": 2.95}, "neighbours": {"Ca": "6 P (2 at 2.95, 2 at 3.03 and 2 at 3.13 Å) and 1 Ru at 3.05 Å", "Ru": "4 P (2 at 2.32 and 2 at 2.33 Å), 2 Ru at 2.84 Å and 2 Ir at 3.02 Å", "Ir": "4 P (2 at 2.26 and 2 at 2.30 Å) and 2 Ru at 3.02 Å [IrP₄, with angles of 86, 88, 116 and 128°]", "P": "2 Ir at 2.26 and 2.30 Å, 2 Ru at 2.32 and 2.33 Å and 3 Ca (1 at 2.95, 1 at 3.03 and 1 at 3.13 Å)"}, "shortest_distances_of_other_pairs_Å": {"Ca–Ir": 3.34}, "lowest_mixture_of_other_formulas": [{"formula": "CaIr2P2", "space_group": "P3_221", "share_of_atoms": 0.5, "formation_energy_eV_per_atom": -1.026, "structure_is_from": "the Materials Project"}, {"formula": "CaRu2P2", "space_group": "I4/mmm", "share_of_atoms": 0.5, "formation_energy_eV_per_atom": -1.028, "structure_is_from": "the Materials Project"}], "energy_above_that_mixture_meV_per_atom": 43}, "notes_on_the_results": {"notes": ["Through its 6 P, Ca shares edges with 2 Ca, 4 Ru and 4 Ir, and corners with 8 Ca (Ca–P–Ca 90 to 142°), 4 Ru and 4 Ir. Through its 4 P, Ru shares edges with 4 Ca, 2 Ru and 2 Ir, and corners with 4 Ca and 4 Ir. Through its 4 P, Ir shares edges with 4 Ca and 2 Ru, and corners with 4 Ca, 4 Ru and 4 Ir (Ir–P–Ir 125°).", "The formation energy is relative to fcc Ca, hcp Ru, fcc Ir and black P (measured enthalpies usually start from red P or else from white P, which lies higher).", "No lower state came from starting with parallel or opposed spins."]}, "run_times": {"relaxation_and_ground_state": ["The learned potential PET-MAD, first guess at the structure, which DFT may not use (15 atoms): 12 s on 4 vCPUs (AMD EPYC).", "r²SCAN single point, 6 runs (15 atoms): from 15 s (135 k-points, light settings) to 27 s (135 k-points, spin-polarised, light settings) on 4 vCPUs (AMD EPYC), summing to 2.1 min.", "r²SCAN single point, 6 runs: from 13 s (15 atoms, 448 k-points) to 46 s (30 atoms, 72 k-points, spin-polarised, light settings) on 16 vCPUs (AMD EPYC), summing to 3.1 min.", "r²SCAN relaxation (15 atoms, 144 k-points, 7 steps): 14 s on 16 vCPUs (AMD EPYC).", "r²SCAN single point with band energies (15 atoms, 180 k-points, bands at 126 k-points): 20 s on 16 vCPUs (AMD EPYC).", "r²SCAN single point with density of states (15 atoms, 5×5×5 k-mesh, 10×10×10 k-mesh for the density of states): 19 s on 16 vCPUs (AMD EPYC).", "r²SCAN+SOC single point with density of states (15 atoms, 5×5×5 k-mesh, 10×10×10 k-mesh for the density of states): 75 s on 16 vCPUs (AMD EPYC).", "Together these used 93 vCPU-minutes."]}}